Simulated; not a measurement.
{"formula": "CoF2", "space_group": "P4_2/mnm", "property": "shifts of the vibrations at Γ with pressure", "method": {"name": "harmonic modes at Γ, from force constants by displacements in r²SCAN+U, in cells with 2% less and more volume, with the shape and atoms relaxed, in the same magnetic order", "program": "The DFT code, with our own scripts for the modes and their slopes", "known_error": "We haven't tested a magnet's slopes against measurement, but in 14 insulators without moments, half of 62 measured slopes, all under 10 cm⁻¹ per GPa, were met within 0.4."}, "notes": ["A Grüneisen parameter is −d ln ν/d ln V, and a slope is that times the frequency over the bulk modulus, both at zero pressure and 0 K.", "In our tests, two codes' Grüneisen parameters differed by up to 0.15 for lines above 170 cm⁻¹, and mostly by up to 0.4 for those from 90 to 150, and none under 90 was compared. For a line near 90 cm⁻¹ that pressure softens fast, they were −5.9 and −4.4.", "Polar modes are taken at their transverse frequencies.", "The remaining notes are on the crystal's structure and ground state.", "In our tests on five chlorides and bromides, the gap in r²SCAN with a U was up to 1.5 eV too narrow. We have tested no fluoride, whose gap may be several eV too narrow.", "r²SCAN+U can choose the wrong magnetic order, or give one to a crystal that really has none."], "caution": "Some of these results are doubtful; see the notes after them.", "values": {"highest_mode_slope_cm-1_per_GPa": 7.4, "highest_mode_gruneisen_parameter": 1.63, "least_gruneisen_parameter_of_modes_from_50_cm-1": -15.8, "modes": [{"frequency_cm-1": 57, "symmetry": "B1g", "allowed_in": "Raman", "gruneisen_parameter": -15.8, "slope_cm-1_per_GPa": -7.8, "kinetic_energy_and_motion": "F 100%"}, {"frequency_cm-1": 161, "symmetry": "B1u", "allowed_in": "neither Raman nor infrared", "gruneisen_parameter": 0.3, "slope_cm-1_per_GPa": 0.4, "kinetic_energy_and_motion": "Co 78%, F 22%"}, {"frequency_cm-1": 180, "symmetry": "Eu", "allowed_in": "infrared", "gruneisen_parameter": -0.89, "slope_cm-1_per_GPa": -1.4, "kinetic_energy_and_motion": "F 73%, Co 27%"}, {"frequency_cm-1": 223, "symmetry": "A2g", "allowed_in": "neither Raman nor infrared", "gruneisen_parameter": 0.77, "slope_cm-1_per_GPa": 1.5, "kinetic_energy_and_motion": "F 100%"}, {"frequency_cm-1": 269, "symmetry": "Eg", "allowed_in": "Raman", "gruneisen_parameter": 1.86, "slope_cm-1_per_GPa": 4.4, "kinetic_energy_and_motion": "F 100%"}, {"frequency_cm-1": 273, "symmetry": "Eu", "allowed_in": "infrared", "gruneisen_parameter": 1.22, "slope_cm-1_per_GPa": 2.9, "kinetic_energy_and_motion": "Co 94%"}, {"frequency_cm-1": 363, "symmetry": "A2u", "allowed_in": "infrared", "gruneisen_parameter": 1.69, "slope_cm-1_per_GPa": 5.4, "kinetic_energy_and_motion": "F 61%, Co 39%; stretches Co–F"}, {"frequency_cm-1": 383, "symmetry": "A1g", "allowed_in": "Raman", "gruneisen_parameter": 2.51, "slope_cm-1_per_GPa": 8.4, "kinetic_energy_and_motion": "F 100%; stretches Co–F"}, {"frequency_cm-1": 386, "symmetry": "B1u", "allowed_in": "neither Raman nor infrared", "gruneisen_parameter": 1.81, "slope_cm-1_per_GPa": 6.1, "kinetic_energy_and_motion": "F 78%, Co 22%; stretches Co–F"}, {"frequency_cm-1": 411, "symmetry": "Eu", "allowed_in": "infrared", "gruneisen_parameter": 2.68, "slope_cm-1_per_GPa": 9.6, "kinetic_energy_and_motion": "F 82%, Co 18%; stretches Co–F"}, {"frequency_cm-1": 516, "symmetry": "B2g", "allowed_in": "Raman", "gruneisen_parameter": 1.63, "slope_cm-1_per_GPa": 7.4, "kinetic_energy_and_motion": "F 100%; stretches Co–F"}], "bulk_modulus_GPa": 114, "percent_change_of_axes_for_1_percent_of_volume": {"a": 0.41, "c": 0.17}}, "measured": ["Measured: bulk modulus 102 GPa.", "Measured: bulk modulus 108.7 GPa."], "structure": {"cell": {"a": 4.69, "c": 3.189}, "sites": [["Co", "2a", 0, 0, 0], ["F", "4f", 0.3043, 0.3043, 0]], "relaxed_in": "r²SCAN+U (U = 2.3 eV on Co)", "starting_structure": "a measured one from the Crystallography Open Database"}, "ground_state": {"method": "r²SCAN+U", "program": "dft", "energy_above_hull_meV_per_atom": 0, "magnetic_order": "antiferromagnetic"}, "notes_on_the_results": {"notes": ["Those differ slightly, which adds to the error of any difference between the runs, and can by itself fail a check.", "A separate calculation of its harmonic spectrum, by frozen waves, found no imaginary mode at its own wavevectors."]}, "run_times": {"this_property": ["r²SCAN+U relaxation in a fixed cell, 5 runs (6 atoms, 512 k-points, spin-polarised): from 6 s (1 step) to 9 s (3 steps) on 16 vCPUs (AMD EPYC), summing to 37 s.", "r²SCAN+U finite-difference Γ-point phonons with their ground state, 2 runs (6 atoms, 175 k-points, spin-polarised): 46 to 51 s each on 16 vCPUs (AMD EPYC).", "r²SCAN+U finite-difference Γ-point phonons with their ground state (6 atoms, 175 k-points, spin-polarised): 85 s on 16 vCPUs (AMD EPYC).", "Together these used 58 vCPU-minutes."]}}